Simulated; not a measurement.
{"formula": "UBrCl2", "space_group": "Cmcm", "property": "refractive index and optical absorption", "method": {"name": "r²SCAN+rVV10 by independent particles, moved to HSE06's gap, without excitons, local fields, phonons or spin–orbit coupling", "program": "dft", "known_error": "We have no test on magnets, and in our tests on 54 other crystals with direct gaps over 1.2 eV, it missed the refractive index measured below the gap by 3% on average."}, "notes": ["Spin–orbit coupling, which is left out, splits a partly filled f shell, and may change the gap and this spectrum markedly.", "The onsets share the error of HSE06's gap. We have no test on such magnets, and in our tests on four magnetic dioxides of actinides HSE06 missed the measured gap by 0.3 eV on average.", "The remaining notes are on the crystal's structure and ground state.", "A partly filled 5f shell has several states in r²SCAN, and a calculation can end in one that is up to 0.1 eV per atom above the lowest, with another gap and another ranking of the magnetic orders.", "The ground state's moments on uranium are the spins alone, without the orbital moments that spin–orbit coupling brings. The real moments on uranium, and their order, may be quite different, or they may vanish.", "r²SCAN puts the filled 5f levels of uranium too high and the empty ones too low, so the real gap may be much wider than r²SCAN's, as it was by 1.5 to 2 eV in our tests of three dioxides.", "With spin–orbit coupling a gap in r²SCAN+rVV10 is usually too narrow, so it needn't be nearer the real one than the gap without.", "r²SCAN+rVV10 can choose the wrong magnetic order, or give one to a crystal that really has none."], "caution": "Some of these results are doubtful; see the notes after them.", "structure": {"cell": {"a": 4.255, "b": 11.141, "c": 8.639}, "sites": [["U", "4c", 0, 0.2545, 0.25], ["Br", "4c", 0, 0.5623, 0.25], ["Cl", "8f", 0, 0.1478, 0.5613]], "relaxed_in": "r²SCAN+rVV10", "starting_structure": "a calculated one from the Alexandria database"}, "values": {"refractive_index_at_long_wavelengths": 2.07, "electronic_permittivity": 4.3, "refractive_index_at_589_nm": 2.17, "refractive_index_at_589_nm_by_polarisation": {"along a": 2.29, "along b": 2.11, "along c": 2.11}, "birefringence_at_long_wavelengths": 0.108, "birefringence_at_589_nm": 0.18, "abbe_number": null, "onset_of_direct_absorption_at_1_per_μm_eV": 2.48, "onset_above_band_gap_eV": 0.07, "onset_of_direct_absorption_at_10_per_μm_eV": 2.76, "direct_absorption_at_589_nm_per_μm": 0, "efficiency_of_an_ideal_solar_cell_0.5_μm_thick_by_direct_absorption_percent": 12.6}, "ground_state": {"method": "r²SCAN+rVV10", "program": "dft", "energy_above_hull_meV_per_atom": 9, "magnetic_order": "antiferromagnetic"}, "notes_on_the_results": {"notes": ["Every transition is moved up by 1.20 eV, which makes the least direct gap 2.42 eV, as in HSE06. That is also its band gap, to within 0.02 eV.", "The transition across r²SCAN+rVV10's least direct gap is weak: its Kane energy 2|p|²/m is 0.12 eV, as a mean over polarisations (0.33 along a, 0.00 along b and 0.04 along c). That is summed over the 3 transitions within about 0.03 eV of the lowest. No transition at that point up to 3.0 eV higher has a mean Kane energy of 1 eV.", "Some polarisation reaches 1 per μm at 2.44 eV, and at 2.66 eV all of them do, a spread of 0.22 eV. By axis, it is first reached at 2.45 eV along a, 2.66 eV along b and 2.53 eV along c.", "Up to 9 eV, the mean ε₂, smoothed by 0.1 eV, has peaks of 1.2 at 2.8 eV and 0.76 at 3.9 eV.", "The mean index rises by 0.1886 from 656 to 486 nm, for an Abbe number of 6.2, which doesn't count, since the crystal absorbs at or near those wavelengths.", "Sunlight (AM1.5G) offers 7.3 mA/cm² above the band gap of 2.41 eV, of which a film 500 nm thick on a mirror, with no reflection at its front, absorbs 6.5. With only the radiative loss of a perfect absorber with that gap, a film's efficiency would be 12.6%.", "In a magnet one shift for all transitions is crude, and those within an ion's own shell, which colour many such crystals, are missing. Its magnetic order, with its orbitals, has less symmetry than the given structure, and so adds to any difference between polarisations. Domains, or warmth, would average that part out. With uranium, spin–orbit coupling could lower the edge by anything from almost nothing to about 1.2 eV, and no value from this spectrum is corrected for that. If p, d or f levels of uranium form a band edge, spin–orbit coupling mixes them, which can brighten a weak or forbidden transition, though not one that parity forbids, and can shrink the spread between polarisations. r²SCAN+rVV10 misplaces the f levels of uranium, so the transitions from or to them are unreliable.", "The order of its spins splits polarisations that the given structure makes alike, so the spread of the onsets is unsure, and the birefringence may owe something to that order.", "The remaining notes are on the crystal's structure and ground state.", "The crystal's relaxation moved far from the starting structure.", "The crystal's strongest bonds, judged by their lengths, formed layers before its relaxation, and now form a three-dimensional network.", "In its magnetic order, a distortion shifts atoms by up to 0.03 Å, which is averaged out in the structure that is given.", "The ground state's band edges weren't searched for again with spin–orbit coupling, so its gap with that may be too wide."]}, "run_times": {"this_property": ["HSE06 single point with band energies, 2 runs (32 atoms, 8 k-points, bands at 4 k-points, spin-polarised): 20 to 30 min each on 32 vCPUs.", "PBEsol+U single point, 2 runs (32 atoms, 4 k-points, spin-polarised): 69 s to 15 min each on 4 vCPUs (Intel Xeon).", "PBEsol+U search for the lowest filling of the orbitals (32 atoms, 4 k-points, spin-polarised, light settings): 19 min on 4 vCPUs (Intel Xeon).", "r²SCAN+rVV10 single point with independent-particle optics, with its SCF unconverged, 4 runs (32 atoms, 96 k-points, spin-polarised): from 25 min to 1.7 h (both of those: 244 empty bands) on 16 vCPUs, summing to 3.6 h.", "r²SCAN+rVV10 single point with independent-particle optics, 2 runs (32 atoms, 96 k-points, spin-polarised): 56 min (1 k-point for the optics, 144 empty bands) and 3.5 h (244 empty bands, k·p interpolation between the k-points) on 32 vCPUs (Intel Xeon).", "Together these used 227 vCPU-hours."]}}